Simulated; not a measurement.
{"formula": "Na3Sc3RuO8", "space_group": "R-3m", "property": "magnetic ground state among collinear orders", "method": {"name": "r²SCAN", "program": "dft", "known_error": "On insulators without a U in our tests, it told rightly whether a magnet has a net moment or is an antiferromagnet in 124 of 135, missed measured ordered moments by 0.4 μB on average, and gave an order to 9 of 22 that really have none. Its competing phases and elements may have used any of our builds. Put on one zero, their energies agreed within 0.13 meV per atom in nine of ten, but about one magnetic run in fifty ended in another state."}, "notes": ["The moments are spins alone, and a site's is that within a sphere whose radius is about 0.4 of its atom's shortest bond. That holds only a third to three quarters of a 4d or 5d ion's spin.", "A label such as O2 counts that element's sites, in the structure's order."], "caution": "Some of these results are doubtful; see the notes after them.", "structure": {"cell": {"a": 6.248, "c": 16.269}, "sites": [["Na", "9d", 0.5, 0, 0.5], ["Sc", "9e", 0.5, 0, 0], ["Ru", "3a", 0, 0, 0], ["O", "6c", 0, 0, 0.266], ["O", "18h", 0.1599, 0.8401, 0.0654]], "relaxed_in": "r²SCAN", "starting_structure": "a calculated one from the Alexandria database"}, "values": {"magnetic_order": "antiferromagnetic", "kind_of_order_is_decided_in_this_method": true, "net_moment_μB_per_formula_unit": 0.0, "site_moments_μB": {"Ru": [1.17, -1.17], "O2": [0.1, -0.1, 0.04, -0.04]}, "list_of_orders_from_another_structure_or_filling": [{"order": "spins opposed in 2/3 of the Ru–Ru pairs at 6.23 Å and 1/3 at 6.52 Å", "energy_meV_per_magnetic_atom": -102}, {"order": "the ground state's order (spins opposed in 2/3 of the Ru–Ru pairs at 6.23 Å and 2/3 at 6.52 Å)", "energy_meV_per_magnetic_atom": -101}, {"order": "parallel spins", "energy_meV_per_magnetic_atom": 0}, {"order": "spins opposed in none of the Ru–Ru pairs at 6.23 Å and all at 6.52 Å", "energy_meV_per_magnetic_atom": 1.6}]}, "ground_state": {"method": "r²SCAN", "program": "dft", "energy_above_hull_meV_per_atom": 22}, "notes_on_the_results": {"notes": ["By their coarse meshes of k-points, the list's energies can be several meV off.", "Spins are opposed in 2/3 of the Ru–Ru pairs at 6.25 Å and in 2/3 at 6.51 Å. The spins form alternating (012) layers, 4.5 Å apart. With its spins parallel, the net moment is 2.00 μB per formula unit, which counts the spin outside the spheres too.", "This is the lowest state found from seven collinear starts. The list's distances and energies, per Ru, are from rougher runs with fewer k-points, on the structure to which parallel spins first relaxed. With the two compared states relaxed and with the full k-points, this state lies 7.3 meV per Ru below parallel spins. The order that is lowest in the list has no final run to set against this one, so the pattern of the opposed spins is in doubt. The list leaves out the state without moments, which lies at +630. In the list, the states at 0 and +1.6 are metals.", "The starting structure's symmetry leaves electrons in a partly filled degenerate level, which this order's lower symmetry splits. Parallel spins weren't found with the same distortion, so the small difference between the two may hold more than a coupling of the spins.", "In its magnetic order, a distortion strains the crystal by up to 0.4% and shifts atoms by up to 0.03 Å, which is averaged out in the structure that is given. Before that averaging, Ru has 6 O (2 at 1.99 and 4 at 2.05 Å).", "The list is from before parallel spins gained 104 meV per Ru, so its differences hold much of that gain, and aren't couplings of the spins.", "Without a U, the gap in r²SCAN of a compound with moments on an open d shell can be several times too narrow.", "The ground state leaves out spin–orbit coupling, which is strong on Ru, and can change or remove the moments, and with them the order and any gap."]}}